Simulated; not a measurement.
{"formula": "BaHgF4", "space_group": "C2/c", "property": "spin–orbit splittings at the band edges", "method": {"name": "r²SCAN with spin–orbit coupling", "program": "dft", "known_error": "In our tests on 11 semiconductors with no atom heavier than tellurium, r²SCAN's split-off energies were typically 5% under the measured ones (in Carrier and Wei, arXiv:cond-mat/0403409), while its gaps are usually too narrow, and its spin splittings have had only one test against measurement (Sakano et al., arXiv:1205.3005)."}, "notes": ["The bands, and so the gap, were made self-consistent with spin–orbit coupling, with no atom moved.", "The crystal has an inversion, which with time reversal keeps every level twofold, so no band's spins are split.", "Coordinates of k are in the reciprocal axes of the conventional cell.", "The remaining notes are on the crystal's structure and ground state.", "The gap of a halide in r²SCAN is typically 25 to 35% too narrow, by our tests.", "With spin–orbit coupling a gap in r²SCAN is usually too narrow, so it needn't be nearer the real one than the gap without."], "values": {"r²SCAN_gap_without_the_coupling_eV": 3.16, "r²SCAN_gap_with_the_coupling_eV": 3.06, "valence_top_at": "near k = (0.75, 0, −0.12)", "conduction_bottom_at": "Γ", "valence_spin_splitting_meV": 0, "valence_spin_splitting_coefficient_α_eV_Å": 0, "conduction_spin_splitting_meV": 0, "conduction_spin_splitting_coefficient_α_eV_Å": 0}, "structure": {"cell": {"a": 12.724, "b": 6.076, "c": 6.129, "beta": 114.15}, "sites": [["Ba", "4e", 0, 0.2335, 0.25], ["Hg", "4c", 0.25, 0.25, 0], ["F", "8f", 0.1155, 0.4375, 0.0257], ["F", "8f", 0.1393, 0.0327, 0.6444]], "relaxed_in": "r²SCAN", "starting_structure": "a calculated one from the Open Quantum Materials Database"}, "ground_state": {"method": "r²SCAN", "program": "dft", "energy_above_hull_meV_per_atom": 26, "magnetic_order": "none"}, "notes_on_the_results": {"notes": ["Without the coupling, neither edge is a threefold level that lies clear of the other bands, so no split-off energy is given."]}, "run_times": {"this_property": ["r²SCAN+SOC single point with band energies (12 atoms, 48 k-points, with a search for the band edges over many further k-points): 24 s on 16 vCPUs (Intel Xeon)."]}}